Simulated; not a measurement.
{"formula": "CuNiSbS3", "space_group": "P2_12_12_1", "property": "dielectric response", "method": {"name": "r²SCAN perturbation theory, at 0 K", "program": "dft"}, "notes": ["In our tests on crystals that have gaps under 1.5 eV and no Pb or Bi, the electronic permittivity was up to 40% off.", "Our six compounds of Cu had electronic permittivities 15 to 38% too high.", "The indices and the reflectance, at normal incidence, hold well below the gap and above the vibrations, and the polarisability is by Clausius and Mossotti's relation. A single permittivity is a mean over directions, and the single index and the reflectance follow from the mean electronic permittivity. The principal indices are listed lowest first, and the birefringence is their spread.", "Tensors have x along a and y in the plane of a and b, and a Born tensor is that of the atom at its site's listed position, with a row for each direction of the field. An element's sites are numbered in the structure's order.", "The listed frequencies are harmonic, at Γ and transverse, with each degenerate set given once. Stability away from Γ wasn't calculated.", "The static permittivity is for a cell that keeps its shape, so it leaves out any part from a piezoelectric strain.", "The values leave out spin–orbit coupling.", "The remaining notes are on the crystal's structure and ground state.", "r²SCAN puts Cu's and Ag's filled d levels too high, so such a compound's gap is typically 0.6 to 1.1 eV too narrow, and can close."], "caution": "Some of these results are doubtful; see the notes after them.", "values": {"static_permittivity": 26.3, "electronic_permittivity": 18.4, "ionic_permittivity": 7.9, "refractive_index": 4.28, "principal_refractive_indices": [4.066, 4.192, 4.579], "birefringence": 0.513, "reflectance_below_the_gap": 0.386, "electronic_polarisability_Å3_per_formula_unit": 22.9, "static_permittivity_tensor": [[25.2, 0, 0], [0, 22.9, 0], [0, 0, 30.7]], "electronic_permittivity_tensor": [[16.5, 0, 0], [0, 17.6, 0], [0, 0, 21.0]], "born_charges_e": [{"site": "Cu", "mean": 0.66, "tensor": [[0.79, 0.18, -0.48], [-0.03, 0.72, -0.08], [0.16, -0.05, 0.46]]}, {"site": "Ni", "mean": -0.51, "tensor": [[-0.64, -0.94, 1.27], [-0.69, -0.75, -0.01], [1.47, -0.25, -0.14]]}, {"site": "Sb", "mean": 3.75, "tensor": [[4.43, -0.08, -1.1], [0.07, 3.08, -0.32], [-0.78, -0.33, 3.74]]}, {"site": "S1", "mean": -1.93, "tensor": [[-1.85, -0.33, 0.05], [-0.72, -1.19, 0.21], [0.23, 0.03, -2.76]]}, {"site": "S2", "mean": -1.21, "tensor": [[-1.85, 0.3, -0.17], [0.61, -1.01, 0], [-0.24, 0.11, -0.76]]}, {"site": "S3", "mean": -0.76, "tensor": [[-0.89, 0.01, -0.65], [0, -0.84, 0.02], [-0.78, 0, -0.55]]}], "infrared_active_frequencies_cm-1": [58, 60, 66, 73, 81, 85, 88, 91, 93, 98, 104, 110, 117, 128, 128, 128, 139, 144, 155, 165, 178, 193, 222, 223, 231, 231, 234, 272, 273, 278, 283, 288, 293, 293, 295, 296, 308, 310, 317, 325, 326, 331, 334, 338, 339, 351, 351, 352, 356, 359, 362], "permittivity_that_each_adds": [0.97, 0.39, 0.02, 0.33, 1.12, 0.64, 0.56, 0.32, 0.19, 0.02, 0.23, 0.03, 0.04, 0.07, 0.0, 0.73, 0.19, 0.05, 0.1, 0.41, 0.34, 0.05, 0.05, 0.03, 0.0, 0.06, 0.1, 0.06, 0.02, 0.01, 0.12, 0.01, 0.0, 0.02, 0.0, 0.0, 0.16, 0.03, 0.12, 0.0, 0.0, 0.04, 0.02, 0.2, 0.0, 0.01, 0.01, 0.0, 0.0, 0.0, 0.01], "other_optical_frequencies_cm-1": [42, 62, 84, 86, 101, 110, 120, 148, 189, 243, 269, 286, 295, 307, 323, 331, 360, 362], "highest_polar_longitudinal_frequency_cm-1": 362}, "structure": {"cell": {"a": 4.907, "b": 7.44, "c": 12.326}, "sites": [["Cu", "4a", 0.0201, 0.1209, 0.4366], ["Ni", "4a", 0.0081, 0.6291, 0.7488], ["Sb", "4a", 0.0458, 0.1275, 0.1331], ["S", "4a", 0.2146, 0.1253, 0.9094], ["S", "4a", 0.223, 0.6296, 0.9075], ["S", "4a", 0.2191, 0.3768, 0.7045]], "relaxed_in": "r²SCAN", "starting_structure": "a calculated one from the Materials Project"}, "ground_state": {"method": "r²SCAN", "program": "dft", "energy_above_hull_meV_per_atom": 0, "magnetic_order": "none"}, "notes_on_the_results": {"notes": ["The k-mesh may be coarse for the vibrations. It wasn't refined further, since a small error in their forces would change the static permittivity by under 4%.", "The least direct gap is only 0.50 eV in r²SCAN, whose gaps are usually too narrow, so the electronic permittivity and the figures that grow with it may be too large. In our tests r²SCAN's ε∞ was 7% above measurement in GaAs, but 29% in Cu₂O, whose band edge has d states.", "Of the 7.90 that the ions add to the mean permittivity, 1.12 comes from the vibration at 81 cm⁻¹ (kinetic energy 40% Cu, 31% Sb, 15% Ni and 13% S), 0.97 from that at 58 cm⁻¹ (45% Sb, 22% S, 21% Ni and 13% Cu) and 0.73 from that at 128 cm⁻¹ (51% Cu, 23% Sb, 16% Ni and 11% S). The polar vibrations' mean frequency, weighted by what each adds and taken over inverse squares, is 89 cm⁻¹.", "The lowest optical vibration's kinetic energy is 45% Sb, 24% S, 18% Cu and 13% Ni, and the highest one's 79% S and 19% Ni."], "on_the_method": {"known_error": "In our tests against measurements, in r²SCAN, electronic permittivities over 5, in transition metals' compounds, were typically 16% too high (12 crystals), and static ones from 20 to 40 were 16% off (20, mostly measured at room temperature)."}}, "run_times": {"this_property": ["r²SCAN DFPT Γ-point phonons, permittivity and Born charges with their ground state (24 atoms, 108 k-points, further k-points of its own for the field's response): 13 min on 16 vCPUs (Intel Xeon)."]}}